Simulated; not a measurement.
{"formula": "Mn2PdN", "space_group": "Pmmn", "property": "plasma frequency and Fermi velocity", "method": {"name": "r²SCAN", "program": "The DFT code and BoltzTraP2 26.3.1", "known_error": "In our tests on 28 metals, its plasma frequencies missed the measured ones by 13% in the median and were mostly too high, most of all in the magnets Fe and FeSn, at 1.7 and 2.6 times the measured."}, "notes": ["BoltzTraP2 interpolated the bands from 2124 irreducible k-points. The sums over the Fermi surface are at 300 K, without spin–orbit coupling, averaged over magnetic domains. The plasma frequency is Drude's, unscreened. All electrons are taken to have one mean free path λ, which isn't calculated. Correlations that make electrons heavier are left out.", "These are the figures of the magnetic order that is given, and can change much with that order.", "The remaining notes are on the crystal's structure and ground state.", "r²SCAN can give a metal moments that are too large, or that the real one lacks, and can choose the wrong order.", "r²SCAN's large moments on Mn made several metals' volumes over 5% too large in our tests."], "caution": "The crystal's structure or ground state is in some doubt; see the notes after the results.", "values": {"plasma_frequency_eV": 2.74, "rms_fermi_velocity_1e5_m_per_s": 3.63, "resistivity_times_mean_free_path_1e-16_ohm_m2": 25.9, "lowest_plasma_frequency_eV": 2.39, "highest_plasma_frequency_eV": 2.92, "resistivity_times_mean_free_path_along_best_axis_1e-16_ohm_m2": 23.7, "resistivity_times_mean_free_path_along_worst_axis_1e-16_ohm_m2": 29.9}, "structure": {"origin_choice": 2, "cell": {"a": 2.898, "b": 4.033, "c": 8.363}, "sites": [["Mn", "2a", 0.25, 0.25, 0.0837], ["Mn", "2a", 0.25, 0.25, 0.7302], ["Pd", "2a", 0.25, 0.25, 0.4113], ["N", "2b", 0.25, 0.75, 0.0922]], "relaxed_in": "r²SCAN", "starting_structure": "a calculated one from the Alexandria database"}, "ground_state": {"method": "r²SCAN", "program": "dft", "energy_above_hull_meV_per_atom": 71, "magnetic_order": "antiferromagnetic"}, "notes_on_the_results": {"notes": ["The plasma frequency is 2.92 eV along a, 2.87 along b and 2.39 along c, with a root mean square of 2.74. On their own k-mesh, these sums have 0.27 states per eV and atom at the Fermi level.", "The resistivity times λ is 23.7 × 10⁻¹⁶ Ω m² along b, 25.0 along a and 29.9 along c, with a harmonic mean of 25.9.", "The remaining notes are on the crystal's structure and ground state.", "In its magnetic order, a distortion strains the crystal by up to 1.8% and shifts atoms by up to 0.03 Å, which is averaged out in the structure that is given."]}, "run_times": {"this_property": ["r²SCAN single point with band energies, 12 runs (16 atoms, 420 k-points, spin-polarised): from 48 s (bands at 116 k-points) to 1.8 min (bands at 320 k-points) on 16 vCPUs (Intel Xeon), summing to 17 min.", "BoltzTraP2, band interpolation and Boltzmann transport, 4 runs (16 atoms, 14 bands): from 5 s (116 irreducible k-points) to 28 s (2,124 irreducible k-points) on 4 vCPUs (AMD EPYC), summing to 47 s.", "Together these used 4.5 vCPU-hours."]}}